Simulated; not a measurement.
{"formula": "YSnO2N", "space_group": "P6_3cm", "property": "Bader charges", "method": {"name": "r²SCAN, with Bader's analysis of the density", "program": "our DFT code", "known_error": "In our tests on over 100 crystals, our DFT code's and VASP's mean charges of an element differed by 0.01 e in the median, and by about 0.3 e at most, in perchlorates, where our DFT code's match a calculation with all the electrons."}, "notes": ["A Bader charge is not an oxidation state: in a salt it's usually smaller, and in an alloy it also counts how the atoms share the space.", "Our own script averages the atoms' charges, and gives any maximum of the density on a bond between two like atoms of a non-metal or metalloid to those atoms.", "The values leave out spin–orbit coupling.", "The remaining notes are on the crystal's structure and ground state.", "The gap in r²SCAN is typically 20 to 30% too narrow, by our tests."], "values": {"mean_charges_e": {"Y": 2.23, "Sn": 2.26, "O": -1.42, "N": -1.65}, "mean_basin_volumes_Å3": {"Y": 12.3, "Sn": 12.5, "O": 14.3, "N": 15.2}}, "structure": {"cell": {"a": 6.196, "c": 12.369}, "sites": [["Y", "2a", 0, 0, 0], ["Y", "4b", "1/3", "2/3", 0.0381], ["Sn", "6c", 0.3335, 0, 0.2718], ["O", "6c", 0.3048, 0, 0.102], ["O", "6c", 0.3626, 0, 0.4396], ["N", "2a", 0, 0, 0.2996], ["N", "4b", "1/3", "2/3", 0.2469]], "relaxed_in": "r²SCAN", "starting_structure": "a calculated one from the Open Quantum Materials Database"}, "ground_state": {"method": "r²SCAN", "program": "our DFT code", "energy_above_hull_meV_per_atom": 31, "magnetic_order": "none"}, "run_times": {"this_property": ["Our DFT code, r²SCAN single point with Bader charges (30 atoms, 108 k-points): 38 s on 4 vCPUs (AMD EPYC)."]}}